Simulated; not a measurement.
{"film": "RuSi", "face": "CsCl-type RuSi(110)", "precursor": "RuCl4", "co_reactants": ["SiH4"], "about": "A calculated cycle of thermal atomic layer deposition (ALD), in growth on one face of the film itself, so it says nothing of nucleation on another material. Its values are calculated, and use a measurement only where they say so. The precursor and the process may never have been tried, and volatility wasn't calculated. * marks an adsorbed species, (g) a gas and (s) a solid. Formulas show which atoms are joined, and no multiple bonds.", "caveat": "In rev-vdW-DF2's tests of this slab with Cl, CO and an adatom, a finer k-mesh than the energies' moved an energy of adsorption by up to 0.03 eV (1.5%), a wider cell (where the site was the same) by 0.02 eV (1.1%), and more held layers by 0.04 eV (2.2%), where the percentages are of those energies' mean size. The film is taken to be this form of the crystal, though it may grow in another, or be amorphous.", "series": ["Thermal ALD on CsCl-type RuSi(110) with SiH4, in which the metal's precursor changes", "Thermal ALD on CsCl-type RuSi(110) from RuCl4, in which the co-reactant changes", "Thermal ALD from RuCl4 and SiH4, in which the film or its face changes"], "conditions": "RuCl4 at 10 Pa for 2 s, then SiH4 at 100 Pa for 10 s, each followed by 5 s in vacuum. Single RuCl4 units are in equilibrium with larger molecules, which are taken to land as such units with no barrier.", "method": {"slab": "The slab was cut from the crystal at rev-vdW-DF2's lattice (a = 2.931 Å), and is 6.3 Å thick, with its lowest 50% of atoms held and Ru and Si outermost. In rev-vdW-DF2 it had the lowest surface energy of 8 endings of 5 low-index faces that aren't polar, each in its smallest cell, at chemical potentials midway between those of the film's equilibria with its two neighbouring solids.", "dft": "Plane-wave PAW DFT in our DFT code. Each adsorbed fragment and each step was calculated alone on a slab about 11 to 14 Å wide. Learned potentials proposed poses and paths, and rev-vdW-DF2 gave the structures and the adsorbates' harmonic vibrations. r²SCAN+rVV10, optB88-vdW and RPBE are single points on those. optB88-vdW is close kin to rev-vdW-DF2, so their agreement shows little. RPBE has no dispersion, and can leave a molecule unbound on those structures, which acts as a false barrier to its landing, so its kinetics means little for bulky precursors.", "network": "The steps were listed by rule: the loss of each ligand, the scissions of small fragments, chosen transfers of H and of ligands, and the ways to volatile products. A step outside that list may be faster. A metal complex or silane that any of our cycles doses is taken only in the pose in which it lands, even where a step makes it on the face. Some have a form that is lower by 0.2 to about 2 eV, so such a step can be far too slow.", "rates": "Harmonic transition-state theory, on the adsorbates' own modes less a saddle's lowest, with those under 50 cm⁻¹ raised to that, and ideal gases with their full entropy. There's no tunnelling, and equivalent paths count once. Diffusion and a molecule's landing in its adsorbed state are assumed to have no barrier. An atom joins or leaves a solid, with no barrier, as a bare adatom. On a flat face a lone one usually lies well above the solid, so the last ligand may leave more easily at a real step or island. A metal atom can also do so with one of the face's O, as at a kink, and in a further run with one halogen. Either can give etching, which may or may not be real. Where DFT's layers of a compound film's own elements, or of Al or Zn, gather into islands, atoms also pass straight between those and the solids, which can speed etching as well as growth, though a step's values are a lone adatom's. Other atoms first have to leave theirs.", "simulation": "Our own mean-field rate equations, with 15 sites a nm² and nothing fitted to measurements, ran from the clean face for up to 100 cycles. Residues can go on building up for thousands, so even a growth that isn't marked as still changing may later fall, or stop. By-products never return, one with a metal, Si or B but no C or H leaves no faster than its vapour pressure in that functional allows (where it isn't also a reactant, and the calculated solids and 100 Pa of O2 can make it up; RPBE's is often many powers of ten above the others', and can give false etching), and the face keeps its structure. In a cycle, residues stay on top and block the face, and a solid that their chemical potentials favour is only noted. The precursor was also run by itself, on the steps that all its cycles on this face share, and once more with its metal's carbides, nitrides, oxides and phosphides free to grow and one atomic layer of the film within reach. Any carbon of its own can also become graphite, with no barrier, in a third such run, and in no other. In those three its own O, and its N except on a nitride, are crowded as its other fragments are. No other solid has a surface of its own, so the model can miss the growth of an oxide that ends a real window. The cycles ended sooner only where they repeated exactly, or were very slow to integrate. Any others are marked as still changing if their deposit varied by over 5% plus 0.005 atoms a nm² in the last 30, unless they swing. A swing's mean can depend on the time steps. The metal and each calculated compound of the film's two elements can grow, with no barrier to nucleation or to mixing, though a bare metal atom reaches a compound only through its pure solid, and one atomic layer of the earlier film can react in each cycle, or in the whole of a reactant's run by itself. Many windows rest on that depth. Si or B that nothing takes up stays adsorbed, so its dose limits itself by assumption. Bare foreign adatoms that are under 1e-20 a site name no solid, unless the face also holds islands of them, or bare carbon chains. A gas whose solids weren't calculated is assumed to have another halide's vapour pressure: RuCl3 takes RuI3's. In rev-vdW-DF2 at 300 °C, 37 pairs of one metal's like chlorides, bromides and iodides, of which at least one was under 100 Pa, differed by a mean 0.8 powers of ten (6% of the free energy of vaporisation), and Mo's and Rh's fluorides by up to 4.", "crowding": "A fragment's binding weakens as in DFT's layers of it, or of one with the same two or more atoms other than H, and steeply beyond the densest, which a small cell can make too sharp for a large ligand. Any other, and NH3, is raised by the layer's spreading pressure times its van der Waals footprint, and if it's volatile by at most its binding. Any attraction in DFT's layers is left out, unless single atoms gather into islands. A gas with a calculated vapour pressure counts as volatile above 1e-4 Pa, a sharp switch that can itself start or stop the growth. Only this cycle's own layers lend their curves, so another cycle on this face may crowd the same fragment differently. A molecule that may lie on top of the layer takes almost no room, so one that evaporates slowly can pile up past a layer. A metal complex's saddle is raised as its reactants are, and any other by the mean of its two sides. There are no hydrogen bonds between unlike species, so NH3 and H2O are hindered too much. In 5678 of our rev-vdW-DF2 calculations of a fragment or a saddle in a layer of another, made after this rule was chosen, the mean rise was 0.52 eV, and 0.80 eV by this rule, whose mean error was 0.50 eV (77% of the rises' mean size). 40% of those layers were of O, CO, Cl or F, and 75% on pure metals. A full layer can jam, since a step's products need their whole size in it, which can give a false lack of growth. Growth can be very sensitive to those sizes: making one residue 7% smaller cut one cycle's a hundredfold, and giving fragments that differ only in H their own sizes, in place of one, moved some onsets by over 200 K, in several functionals alike. The model also assumes that H crowds only H, that bare metal atoms crowd only each other, that a co-reactant's own O, N, halogen, Si, B, Al or Zn species crowd only each other (but for O beside a halide or oxide precursor), and that all the rest crowd each other. In DFT's layers those groups do crowd each other. The assumption stands in for a real layer's defects and for reactions on top of it, so the groups' amounts can add up to more than a real face holds. One further run has a single group."}, "checks_against_measurements": ["This model missed our pass mark against published processes (70% of each outcome right, and temperatures within 50 K, better than guessing their median and 75% in order). So did an earlier version, whose cases guided its changes. It ran at its own doses, on flat faces, and is fitted to no case, but wasn't built blind to any. Growth counted, self-limited or not, at any temperature that the paper tried, unless one foreign solid stayed favoured. The figures are rev-vdW-DF2's. Its new cases are too few for a pass. Of 6 processes that grew the metal, it grew it in 3, but all of those are just old cases with one more dose. In 6 that grew an oxide or a nitride, it grew no metal, but nothing else either. For 7 precursors, its temperatures of decomposition were a mean 219 K from the published ones (42% of the absolute temperature; +162 K with its sign), or 120 K (23%; +40 K) if their carbon can become graphite, against 85 K for guessing their median. Many of the published ones are only upper bounds, and one is disputed. On the old cases, which are no test of the changes, it grew the metal in 19 of the 24 that did (RPBE in 4, and rev-vdW-DF2 in 2 if every adsorbate crowds every other), and wrongly in 3 of the 11 that didn't. It was off by 78 K (16%; +58 K) in 18 lowest reported temperatures of growth, against 47 K for guessing, and by 267 K (50%; +255 K) in 8 of decomposition, or 126 K (24%; +37 K) with graphite, against 86 K. Temperatures outside 50 to 650 °C count as those ends, and without graphite 9 of the 15 precursors didn't decompose below 650 °C. Most of the processes that grew the metal burn the ligands of Ru, Rh or Ir, and none confirms the model's growth from a chloride, or of a silicide or an aluminide.", "Against the tabulated enthalpies of 26 whole reactions of 12 precursors (halides, carbonyls and RuO₄), for each molecule of precursor, the mean absolute error was 1.57 eV (47% of the mean size) in rev-vdW-DF2, 1.59 (47%) in r²SCAN+rVV10, 1.94 (57%) in optB88-vdW and 1.76 (52%) in RPBE. Every one was too far uphill in every method, so the methods' spread doesn't show this error. VASP repeated three of them in all but RPBE, and was a further 0.05 to 0.36 eV uphill (2% to 13% of the error). In rev-vdW-DF2, 93 differences between them of over 0.3 eV (5.1 on average) were 15% off, and 95% had the right sign. So rev-vdW-DF2 missed our pass mark (0.5 eV and 15%). For 3 that burn two precursors' ligands, the mean absolute error was 5.53 eV (8.9% of the mean size) in rev-vdW-DF2, 4.46 (7.1%) in r²SCAN+rVV10, 5.67 (9.1%) in optB88-vdW and 4.88 (7.8%) in RPBE. So rev-vdW-DF2 missed our pass mark (the same).", "Against 15 barriers of small molecules on Ru, Rh, Ir and NiAl, derived from measurements (three are those of functionals that match molecular beams, one of them RPBE), the mean absolute error was 0.41 eV (46% of the mean size) in rev-vdW-DF2, 0.50 (55%) in r²SCAN+rVV10, 0.35 (39%) in optB88-vdW and 0.16 (18%) in RPBE. On average rev-vdW-DF2 put the 7 from the gas 0.56 eV (77%) too low, the 5 splittings on the surface 0.29 eV (31%) too low and the 3 recombinations 0.28 eV (22%) too high. In rev-vdW-DF2, 29 differences between them of over 0.2 eV (0.87 on average) were 58% off, and 86% had the right sign. So rev-vdW-DF2 missed our pass mark (0.2 eV and 25%, with differences under 50% off and 85% right in sign). RPBE met it. Trends between faces are barely tested. No measured case had a halogen, a precursor or a large ligand, or was on Mo or a silicide.", "Against 9 binding energies of H, O and small molecules on Ru, Rh and Ir, derived from measurements, the mean absolute error was 0.33 eV (29% of the mean size) in rev-vdW-DF2, 0.49 (43%) in r²SCAN+rVV10, 0.33 (29%) in optB88-vdW and 0.29 (25%) in RPBE. In rev-vdW-DF2, all of them were too strong. RPBE's error is mostly that of NH₃ and two alkanes, which it binds too weakly or not at all. In rev-vdW-DF2, 7 differences between them of over 0.2 eV (0.61 on average) were 25% off, and 100% had the right sign. So rev-vdW-DF2 missed our pass mark (0.2 eV and 25%, with differences under 50% off and 85% right in sign). Trends between faces are barely tested. No measured case had a halogen, a precursor or a large ligand, or was on Mo or a compound."], "this_network": {"fragments": 25, "steps": {"with a saddle": 30, "with no saddle on their lowest proposed path": 1, "with an estimated top": 2, "dropped, since a fragment of theirs falls apart by itself": 1}, "layers": 7}, "how_steps_are_given": "Each functional's list is the reaction energy and the barrier (electronic, in eV), and log10 of the rate constant per second at 200, 300 and 400 °C. All are for the bare face, and count from reactants that lie apart, so crowding changes them. A rate is the constant times each reactant's coverage, and a landing's is for one site at its dose's pressure. The bonds and the prefactor are rev-vdW-DF2's, and the prefactor goes with the electronic barrier at 300 °C. The lists of fastest steps rank only scissions, chosen transfers and desorption, and not additions or most other reverse steps, which may be faster.", "cycle": {"simulation": "rev-vdW-DF2's at 200 °C", "outcome": "self-limited growth, off the film's composition", "its last cycle's balance for each Ru atom, to two figures, without traces but with side reactions, which an endless supply of gas can make huge": "0.93 RuCl4(g) + 3.3 SiH4(g) → 0.5 Ru2Si3(s) + 0.11 SiCl4(g) + 0.18 SiHCl3(g) + 0.38 SiH2Cl2(g) + 1.1 SiCl2(g) + 6.1 H2(g)", "route": "One closed route along that cycle's net flows, for one unit of Ru2Si3. Others run beside it, so its net reaction needn't be the balance.", "net": {"reaction": "2 RuCl4(g) + 7 SiH4(g) → Ru2Si3(s) + 4 SiCl2(g) + 14 H2(g)", "electronic energy, and free energy at 200, 300 and 400 °C with each gas at 1 bar, in eV": {"rev-vdW-DF2": [-8.24, -13.7, -14.72, -15.77], "r²SCAN+rVV10": [-7.05, -12.51, -13.53, -14.58], "optB88-vdW": [-7.39, -12.85, -13.87, -14.91], "RPBE": [-6.77, -12.23, -13.25, -14.29]}, "agreement": "The functionals agree on the sign at 300 °C, where they differ by up to 1.47 eV, or 11% of its mean size.", "by_other_methods": {"about": "Enthalpy at 298 K, partly from measurement. The gases and the solid's free atoms are in each method, in Gaussians, with rev-vdW-DF2's vibrations. The atoms condense by their elements' measured enthalpies of sublimation (CRC Handbook, 2000), and a compound forms from its elements in rev-vdW-DF2. It has no spin–orbit coupling, whose lowering of a heavy atom would put deposition further downhill. No rate or simulation uses it. Against the tabulated enthalpies of 12 reductions of gaseous halides and oxides by H₂, the mean absolute error was 0.46 eV (20% of the mean size) in ωB97M-V, 0.55 (23%) in ωB97M(2) and 0.35 (15%) in CCSD(T). So ωB97M-V missed our pass mark (0.5 eV and 15%). On the 26 reactions by which the slabs' methods were checked, the mean absolute error was 0.72 eV (21% of the mean size) in ωB97M-V, 0.85 (25%) in ωB97M(2) and 0.32 (9.4%) in CCSD(T). On the 3 that burn ligands, the mean absolute error was 1.68 eV (2.7% of the mean size) in ωB97M-V, 1.68 (2.7%) in ωB97M(2) and 0.32 (2.1%) in CCSD(T) (on the 1 that gave a value). No scored case had Rh or Ir.", "enthalpy_at_25_°C_eV": {"CCSD(T)": -9.87, "ωB97M-V": -10.05, "ωB97M(2)": -8.93}}}, "doses": [{"dose": "RuCl4", "sum": "2 RuCl4(g) + 6 Si* → 2 RuSi(s) + 4 SiCl2(g)", "steps": [{"step": "RuCl4(g) → RuCl4*", "times": "2", "rev-vdW-DF2": [-4.35, 0.0, 3.7, 3.7, 3.6], "r²SCAN+rVV10": [-4.6, 0.0, 3.3, 3.7, 3.6], "optB88-vdW": [-4.27, 0.0, 3.7, 3.7, 3.6], "RPBE": [-2.34, 0.0, 3.7, 3.7, 3.6]}, {"step": "RuCl4* → RuCl3* + Cl*", "times": "2", "note": "In DFT further bonds parted beyond its top.", "rev-vdW-DF2": [0.02, 0.36, 9.5, 10.1, 10.6], "r²SCAN+rVV10": [0.07, 0.35, 9.6, 10.3, 10.7], "optB88-vdW": [0.02, 0.39, 9.2, 9.9, 10.4], "RPBE": [-0.29, 0.33, 9.8, 10.4, 10.8], "bonds_at_the_saddle": "Ru–Cl 2.83 Å", "log10_prefactor": 13.3}, {"step": "RuCl3* → RuCl2* + Cl*", "times": "2", "rev-vdW-DF2": [-0.17, 0.35, 9.5, 10.2, 10.6], "r²SCAN+rVV10": [-0.21, 0.35, 9.4, 10.1, 10.6], "optB88-vdW": [-0.13, 0.35, 9.5, 10.1, 10.6], "RPBE": [-0.06, 0.51, 7.8, 8.7, 9.4], "bonds_at_the_saddle": "Ru–Cl 3.47 Å", "log10_prefactor": 13.2}, {"step": "RuCl2* → RuCl* + Cl*", "times": "2", "rev-vdW-DF2": [0.56, 3.4, 5.1, 6.3], "r²SCAN+rVV10": [0.65, 0.88, 3.9, 5.5, 6.7], "optB88-vdW": [0.55, 0.89, 3.7, 5.4, 6.6], "RPBE": [0.38, 0.87, 4.0, 5.6, 6.7], "bonds_at_the_saddle": "Ru–Cl 3.66 Å", "log10_prefactor": 13.2}, {"step": "RuCl* → Ru* + Cl*", "times": "2", "rev-vdW-DF2": [0.81, 0.86, 3.4, 5.0, 6.1], "r²SCAN+rVV10": [0.69, 0.73, 4.7, 6.1, 7.0], "optB88-vdW": [0.83, 0.86, 3.4, 5.0, 6.1], "RPBE": [0.95, 0.96, 2.3, 4.1, 5.4], "bonds_at_the_saddle": "Ru–Cl 4.24 Å", "log10_prefactor": 12.5}, {"step": "Ru* → Ru(s)", "times": "2", "reaction_energy_eV": {"rev-vdW-DF2": -1.86, "r²SCAN+rVV10": -1.65, "optB88-vdW": -1.77, "RPBE": -1.63}}, {"step": "2/3 Ru(s) + Si* → 1/3 Ru2Si3(s)", "times": "3", "reaction_energy_eV": {"rev-vdW-DF2": -1.12, "r²SCAN+rVV10": -1.31, "optB88-vdW": -1.09, "RPBE": -1.26}}, {"step": "Ru2Si3(s) → 2 RuSi(s) + Si*", "reaction_energy_eV": {"rev-vdW-DF2": 0.74, "r²SCAN+rVV10": 0.75, "optB88-vdW": 0.87, "RPBE": 0.83}}, {"step": "Cl* + Si* → SiCl*", "times": "4", "rev-vdW-DF2": [-0.71, 0.11, 11.0, 11.2, 11.4], "r²SCAN+rVV10": [-0.86, 0.13, 10.8, 11.1, 11.2], "optB88-vdW": [-0.72, 0.08, 11.3, 11.5, 11.6], "RPBE": [-1.0, 0.05, 11.7, 11.8, 11.8], "bonds_at_the_saddle": "Si–Cl 2.49 Å", "log10_prefactor": 12.2}, {"step": "SiCl* + Cl* → SiCl2*", "times": "4", "rev-vdW-DF2": [-0.42, 0.13, 10.8, 11.0, 11.2], "r²SCAN+rVV10": [-0.42, 0.17, 10.4, 10.7, 10.9], "optB88-vdW": [-0.49, 0.09, 11.2, 11.4, 11.5], "RPBE": [-0.52, 0.13, 10.8, 11.0, 11.2], "bonds_at_the_saddle": "Si–Cl 2.58 Å", "log10_prefactor": 12.2}, {"step": "SiCl2* → SiCl2(g)", "times": "4", "rev-vdW-DF2": [2.54, 2.54, -9.3, -4.8, -1.6], "r²SCAN+rVV10": [2.88, 2.88, -12.9, -7.7, -4.1], "optB88-vdW": [2.48, 2.48, -8.6, -4.2, -1.1], "RPBE": [1.82, 1.82, -1.5, 1.6, 3.8], "log10_prefactor": 17.6}]}, {"dose": "SiH4", "sum": "2 RuSi(s) + 7 SiH4(g) → Ru2Si3(s) + 14 H2(g) + 6 Si*", "steps": [{"step": "SiH4(g) → SiH4*", "times": "7", "rev-vdW-DF2": [-1.57, 0.0, 5.2, 5.1, 5.1], "r²SCAN+rVV10": [-1.78, 0.0, 5.2, 5.1, 5.1], "optB88-vdW": [-1.37, 0.0, 5.2, 5.1, 5.1], "RPBE": [-0.94, 0.0, 5.2, 5.1, 5.1]}, {"step": "SiH4* → SiH3* + H*, with no saddle by assumption", "times": "7", "note": "Many starts of SiH4* fell apart as they relaxed on the learned potential PET-MAD, so the simulation lets it split and rejoin with no saddle, beside any path that has one. DFT didn't test that.", "reaction_energy_eV": {"rev-vdW-DF2": 0.0, "r²SCAN+rVV10": 0.05, "optB88-vdW": -0.03, "RPBE": 0.03}}, {"step": "SiH3* → SiH2* + H*", "times": "7", "rev-vdW-DF2": [0.3, 0.61, 7.8, 8.9, 9.6], "r²SCAN+rVV10": [0.36, 0.72, 6.7, 7.9, 8.8], "optB88-vdW": [0.3, 0.64, 7.5, 8.6, 9.4], "RPBE": [0.33, 0.67, 7.2, 8.4, 9.2], "bonds_at_the_saddle": "Si–H 3.53 Å", "log10_prefactor": 14.2}, {"step": "SiH2* → SiH* + H*", "times": "7", "rev-vdW-DF2": [0.11, 0.44, 9.3, 10.0, 10.5], "r²SCAN+rVV10": [0.06, 0.43, 9.4, 10.1, 10.6], "optB88-vdW": [0.2, 0.55, 8.2, 9.1, 9.7], "RPBE": [0.21, 0.57, 8.0, 9.0, 9.6], "bonds_at_the_saddle": "Si–H 3.46 Å", "log10_prefactor": 13.9}, {"step": "SiH* → Si* + H*", "times": "7", "rev-vdW-DF2": [0.17, 0.42, 9.6, 10.3, 10.8], "r²SCAN+rVV10": [0.28, 0.58, 8.0, 9.0, 9.7], "optB88-vdW": [0.19, 0.46, 9.2, 9.9, 10.5], "RPBE": [0.26, 0.51, 8.6, 9.5, 10.1], "bonds_at_the_saddle": "Si–H 2.82 Å", "log10_prefactor": 14.0}, {"step": "2 RuSi(s) + Si* → Ru2Si3(s)", "reaction_energy_eV": {"rev-vdW-DF2": -0.74, "r²SCAN+rVV10": -0.75, "optB88-vdW": -0.87, "RPBE": -0.83}}, {"step": "2 H* → H2*", "times": "14", "rev-vdW-DF2": [0.1, 0.2, 10.9, 11.2, 11.5], "r²SCAN+rVV10": [0.07, 0.17, 11.2, 11.5, 11.7], "optB88-vdW": [0.12, 0.24, 10.4, 10.8, 11.2], "RPBE": [0.05, 0.16, 11.3, 11.6, 11.8], "bonds_at_the_saddle": "H–H 1.32 Å", "log10_prefactor": 12.9}, {"step": "H2* → H2(g)", "times": "14", "rev-vdW-DF2": [0.35, 0.35, 11.5, 12.1, 12.4], "r²SCAN+rVV10": [0.48, 0.48, 10.1, 10.9, 11.4], "optB88-vdW": [0.26, 0.26, 12.5, 12.8, 13.1], "RPBE": [0.13, 0.13, 13.0, 13.1, 13.1], "log10_prefactor": 15.1}]}]}, "competing_reactions": {"fastest_steps_of_each_reactant_and_ligand": {"RuCl4*": [{"step": "RuCl4* → RuCl3* + Cl*", "values": "as above"}, {"step": "RuCl4* + Si* → RuCl3* + SiCl*", "rev-vdW-DF2": [-0.69, 0.48, 7.5, 8.3, 9.0], "r²SCAN+rVV10": [-0.79, 0.46, 7.7, 8.5, 9.1], "optB88-vdW": [-0.7, 0.45, 7.8, 8.7, 9.2], "RPBE": [-1.29, 0.43, 8.0, 8.8, 9.4], "bonds_at_the_saddle": "Ru–Cl 2.41 Å, Cl–Si 2.29 Å", "log10_prefactor": 12.6}, {"step": "RuCl4* + SiH3* → RuCl3* + SiH3Cl*", "note": "Its top is the highest of several saddles.", "rev-vdW-DF2": [-0.32, 0.59, 6.7, 7.8, 8.6], "r²SCAN+rVV10": [-0.36, 0.5, 7.8, 8.6, 9.3], "optB88-vdW": [-0.28, 0.61, 6.6, 7.7, 8.4], "RPBE": [-0.77, 0.4, 8.8, 9.5, 10.0], "bonds_at_the_saddle": "Ru–Cl 3.33 Å, Cl–Si 2.11 Å", "log10_prefactor": 13.0}, {"step": "RuCl4* → RuCl4(g)", "rev-vdW-DF2": [4.35, 4.35, -27.2, -19.4, -13.9], "r²SCAN+rVV10": [4.6, 4.6, -29.9, -21.6, -15.8], "optB88-vdW": [4.27, 4.27, -26.4, -18.6, -13.2], "RPBE": [2.34, 2.34, -5.8, -1.7, 1.2], "log10_prefactor": 18.9}], "SiH4*": [{"step": "SiH4* → SiH3* + H*, with no saddle by assumption", "values": "as above"}, {"step": "SiH4* → SiH3* + H*", "rev-vdW-DF2": [0.0, 0.35, 10.1, 10.7, 11.2], "r²SCAN+rVV10": [0.05, 0.44, 9.2, 9.9, 10.5], "optB88-vdW": [-0.03, 0.36, 10.1, 10.7, 11.2], "RPBE": [0.03, 0.41, 9.6, 10.3, 10.8], "bonds_at_the_saddle": "Si–H 3.26 Å", "log10_prefactor": 13.9}, {"step": "SiH4* + Cl* → SiH3* + HCl*", "note": "Its lowest proposed path had no saddle. Any further barrier is the height of a pose on that path over the lowest one.", "rev-vdW-DF2": [0.74, 0.74, 6.0, 7.5, 8.6], "r²SCAN+rVV10": [0.8, 0.8, 5.4, 7.0, 8.2], "optB88-vdW": [0.69, 0.69, 6.5, 7.9, 8.9], "RPBE": [0.62, 0.62, 7.2, 8.5, 9.3], "log10_prefactor": 14.0}, {"step": "SiH4* → SiH4(g)", "rev-vdW-DF2": [1.57, 1.57, -0.4, 2.4, 4.4], "r²SCAN+rVV10": [1.78, 1.78, -2.7, 0.5, 2.8], "optB88-vdW": [1.37, 1.37, 1.7, 4.2, 5.9], "RPBE": [0.94, 0.94, 6.3, 7.9, 9.1], "log10_prefactor": 16.2}]}, "the_precursor_alone": {"about": "One dose and purge of the precursor on the clean face at 400 °C, in rev-vdW-DF2's simulation.", "gases_given_off_less_taken_up_per_nm2": {"Cl2(g)": 44, "RuCl4(g)": -32, "SiCl4(g)": 7.5, "RuCl3(g)": 0.031}, "left_on_each_nm2": {"Cl*": 8.2}, "doubt": "For its gases to leave at 400 °C, the model's crowding has to weaken their binding: Cl2's by at least 1.1 eV. On a real face they may stay, or react in another way.", "one_of_its_routes": "RuCl4(g) → Ru(s) + 2 Cl2(g)", "steps": [{"step": "RuCl4(g) → RuCl4*", "values": "as above"}, {"step": "RuCl4* → RuCl3* + Cl*", "values": "as above"}, {"step": "RuCl3* → RuCl2* + Cl*", "values": "as above"}, {"step": "RuCl2* → RuCl* + Cl*", "values": "as above"}, {"step": "RuCl* → Ru* + Cl*", "values": "as above"}, {"step": "2 Cl* → Cl2(g)", "times": "2", "note": "No minimum was found for Cl2*, whose pieces stand for it.", "rev-vdW-DF2": [3.25, 3.25, -19.3, -13.4, -9.3], "r²SCAN+rVV10": [3.52, 3.52, -22.2, -15.8, -11.3], "optB88-vdW": [3.24, 3.24, -19.2, -13.3, -9.2], "RPBE": [2.45, 2.45, -10.7, -6.3, -3.2], "log10_prefactor": 15.2}, {"step": "Ru* → Ru(s)", "values": "as above"}]}, "by_thermodynamics": {"about": "Each reactant's most favourable overall reaction by itself or with the film, whatever its rate, among the calculated solids and this network's gases, by rev-vdW-DF2's free energy at 300 °C.", "RuCl4": {"reaction": "RuSi(s) + RuCl4(g) → 2 Ru(s) + SiCl4(g)", "electronic energy, and free energy at 200, 300 and 400 °C with each gas at 1 bar, in eV": {"rev-vdW-DF2": [-3.69, -3.5, -3.47, -3.43], "r²SCAN+rVV10": [-3.68, -3.49, -3.46, -3.42], "optB88-vdW": [-3.74, -3.56, -3.53, -3.49], "RPBE": [-3.27, -3.08, -3.05, -3.01]}, "agreement": "The functionals agree on the sign at 300 °C, where they differ by up to 0.48 eV, or 14% of its mean size."}, "SiH4": {"reaction": "2 RuSi(s) + SiH4(g) → Ru2Si3(s) + 2 H2(g)", "electronic energy, and free energy at 200, 300 and 400 °C with each gas at 1 bar, in eV": {"rev-vdW-DF2": [-0.82, -1.31, -1.4, -1.49], "r²SCAN+rVV10": [-0.67, -1.16, -1.25, -1.34], "optB88-vdW": [-0.82, -1.3, -1.39, -1.49], "RPBE": [-0.56, -1.05, -1.14, -1.23]}, "agreement": "The functionals agree on the sign at 300 °C, where they differ by up to 0.26 eV, or 20% of its mean size."}}, "decomposition_in_the_gas": {"method": "Single points in Gaussian bases in our DFT code, on PBE0-D3(BJ) structures, for the single steps that a search with the learned potential OrbMol-v2 found likeliest. Saddles have transition-state theory's rates, and bonds that break without one a ceiling, from rejoining at every collision. The rates are for 10 Pa of the vapour in 100 Pa of N2, and are forward ones alone, so less is lost where the products rejoin. Surfaces, chains and routes of several steps aren't counted, and can be far faster. Against 5 measured rates of silanes' and aluminium alkyls' eliminations at high pressure, the rates were off by a mean factor of 18.1 in ωB97M-V, 19.8 in PBE0-D3(BJ) and 86.0 in r²SCAN-D4. As free-energy barriers, in ωB97M-V, 8 differences between them of over 0.2 eV (0.68 on average) were 29% off, and 100% had the right sign. So ωB97M-V missed our pass mark (tenfold, with differences under 50% off and 85% right in sign). No transition metal's rate was checked, nor the slowing at low pressure. These rates aren't in the simulation.", "RuCl4": {"fastest_at_400_°C": "RuCl4 → RuCl3 + Cl", "doubts": ["Some of these results are doubtful; see the notes after them."], "log10 of a ceiling on the calculated channels' forward rate per second at 200, 300 and 400 °C": {"ωB97M-V": [-10.2, -6.2, -3.5], "PBE0-D3(BJ)": [-10.6, -6.5, -3.8], "r²SCAN-D4": [-12.3, -7.9, -4.9], "ωB97M(2)": [-12.5, -8.1, -5.0], "CCSD(T)": [-9.8, -5.9, -3.2]}, "notes_on_the_results": {"doubts": ["The fastest channel, RuCl4 → RuCl3 + Cl, needs a change of spin, so its real rate may be lower by many powers of ten."]}}, "SiH4": {"fastest_at_400_°C": "SiH4 → SiH2 + H2", "doubts": ["This molecule is one of the check's. At 837 °C and high pressure, ωB97M-V's rate for single molecules is 7.4 times too slow."], "log10 of the calculated channels' forward rate per second at 200, 300 and 400 °C": {"ωB97M-V": [-13.9, -9.4, -6.3], "PBE0-D3(BJ)": [-14.8, -10.2, -6.9], "r²SCAN-D4": [-15.2, -10.5, -7.2], "ωB97M(2)": [-14.9, -10.2, -7.0], "CCSD(T)": [-14.4, -9.8, -6.7]}}}}, "simulated_growth": {"about": "Simulated every 25 °C. Growth is the metal's atoms a nm² in the last cycle, and counts from 0.15. It's unlimited, as in chemical vapour deposition, if it's over 30 or if a dose of the precursor by itself still deposits over a quarter as much after 200 to 1,900 s of it, on the shared steps, which lack any traps or routes that this cycle's add. That deposit may then still be changing, by tenfold or more. What one reactant deposits otherwise is named at about that share, and etching is a net loss of the metal. Such rates assume an endless supply of gas. Self-limited growth needn't be saturated, since the cycle may clear the residues that stop a reactant by itself. A window is where growth is self-limited, the metal's share of the deposit is within 9 at.% of the film's, the precursor doesn't go on depositing with its residues, and no foreign solid is named. One is named only if it's favoured at the end of every dose (in unlimited growth, of the precursor's), among the elements and the incomplete set of compounds, nearly all binary, that were calculated. The face also has to hold over one atom a nm² of each of its foreign elements, even if only in whole ligands, so a solid may be favoured within a window too. Of several, the one that gains most for each of its atoms is named, though another may be more stable. All four functionals put every checked deposition from a halide, a carbonyl or RuO4 too far uphill, by about half of its enthalpy's mean size, so a lack of growth, or etching, may be false even where they agree.", "doubt": "Any metal from the precursor by itself grows at this compound face's rates, though it would soon cover the face, so such growth may be false. RuCl3 (which is assumed to be as volatile as RuI3) leaves as fast as its vapour pressure in the model allows at 400 to 600 °C in rev-vdW-DF2; 375 to 600 °C in r²SCAN+rVV10; 425 to 625 °C in optB88-vdW. That rate is an upper bound, and the pressure can be several powers of ten off, so any etching, onset or end of growth there is unsure. Each functional takes free RuCl4 at its own lowest spin, with 0 unpaired electrons in rev-vdW-DF2, but 4 in r²SCAN+rVV10. On the face they all began from rev-vdW-DF2's spin, so one that favours another may bind it too weakly, by up to several tenths of an eV. In rev-vdW-DF2 at 250 to 400 °C a dose converts or removes nearly all of the main solid in the one layer within reach, so with a deeper reach it might go on.", "rev-vdW-DF2": {"outcomes": {"50 to 225 °C": "self-limited growth, off the film's composition", "250 to 350 °C": "self-limited growth, off the film's composition; a dose converts or removes nearly all of the main solid within reach, so the amounts may depend on that assumed depth", "375 to 450 °C": "unlimited growth, off the film's composition; a dose converts or removes nearly all of the main solid within reach, so the amounts may depend on that assumed depth", "475 to 650 °C": "unlimited growth, off the film's composition"}, "°C": [100, 150, 200, 250, 300, 350, 400], "Ru in a cycle": [2.2, 7.5, 7.7, 10, 11, 23, 44], "Si in a cycle": [3.3, 11, 12, 15, 16, 35, 66], "Ru from the precursor alone": [0, 0, 0.015, 0.05, 0.98, 4.9, 25]}, "r²SCAN+rVV10": {"outcomes": {"50 to 225 °C": "self-limited growth, off the film's composition", "250 to 400 °C": "self-limited growth, off the film's composition; a dose converts or removes nearly all of the main solid within reach, so the amounts may depend on that assumed depth", "425 to 525 °C": "unlimited growth, off the film's composition; a dose converts or removes nearly all of the main solid within reach, so the amounts may depend on that assumed depth", "550 to 650 °C": "unlimited growth, off the film's composition"}, "°C": [100, 150, 200, 250, 300, 350, 400], "Ru in a cycle": [2.3, 7.9, 7.9, 10, 10, 12, 25], "Si in a cycle": [3.4, 12, 12, 15, 15, 17, 38], "Ru from the precursor alone": [0, 0, 0, 0.03, 0.4, 2.0, 6.1]}, "optB88-vdW": {"outcomes": {"50 to 225 °C": "self-limited growth, off the film's composition", "250 to 350 °C": "self-limited growth, off the film's composition; a dose converts or removes nearly all of the main solid within reach, so the amounts may depend on that assumed depth", "375 to 450 °C": "unlimited growth, off the film's composition; a dose converts or removes nearly all of the main solid within reach, so the amounts may depend on that assumed depth", "475 to 650 °C": "unlimited growth, off the film's composition"}, "°C": [100, 150, 200, 250, 300, 350, 400], "Ru in a cycle": [4.7, 7.5, 7.6, 10, 13, 24, 38], "Si in a cycle": [7.1, 11, 11, 15, 20, 36, 58], "Ru from the precursor alone": [0, 0.014, 0.0058, 0.068, 1.1, 3.7, 17]}, "RPBE": {"outcomes": {"50 to 150 °C": "self-limited growth, off the film's composition", "175 to 425 °C": "self-limited growth, off the film's composition; a dose converts or removes nearly all of the main solid within reach, so the amounts may depend on that assumed depth", "450 to 500 °C": "unlimited growth, off the film's composition; a dose converts or removes nearly all of the main solid within reach, so the amounts may depend on that assumed depth", "525 to 650 °C": "unlimited growth, off the film's composition"}, "°C": [100, 150, 200, 250, 300, 350, 400], "Ru in a cycle": [3.3, 4.5, 3.4, 4.3, 5.4, 6.6, 7.8], "Si in a cycle": [5.0, 6.7, 5.2, 6.5, 8.1, 9.9, 12], "Ru from the precursor alone": [0, 0, 0, 0, 0, 0.012, 0.37]}, "rev-vdW-DF2, if every adsorbate crowds every other": {"50 to 100 °C": "no growth of RuSi", "125 to 275 °C": "self-limited growth, off the film's composition", "300 to 325 °C": "self-limited growth, off the film's composition; a dose converts or removes nearly all of the main solid within reach, so the amounts may depend on that assumed depth", "350 to 425 °C": "unlimited growth, off the film's composition; a dose converts or removes nearly all of the main solid within reach, so the amounts may depend on that assumed depth", "450 to 650 °C": "unlimited growth, off the film's composition"}, "rev-vdW-DF2, if a metal atom can join or leave the film with one halogen, as at a kink": {"50 to 175 °C": "self-limited growth, off the film's composition", "200 to 225 °C": "self-limited growth, off the film's composition; a dose converts or removes nearly all of the main solid within reach, so the amounts may depend on that assumed depth", "250 to 350 °C": "unlimited growth, off the film's composition; a dose converts or removes nearly all of the main solid within reach, so the amounts may depend on that assumed depth", "375 to 650 °C": "unlimited growth, off the film's composition"}}, "one_simulated_cycle": {"about": "Cycle 3 of rev-vdW-DF2's simulation at 200 °C, on each nm². Only the largest amounts are given.", "doses": [{"dose": "RuCl4", "gases_given_off_less_taken_up": {"RuCl4(g)": -7.2, "SiCl2(g)": 5.5, "SiCl4(g)": 0.85, "[RuCl4]2(g)": -0.26}, "left_after_its_purge": {"SiCl3*": 3.2, "Cl*": 2.9, "RuCl2*": 1.8, "SiCl2*": 0.068}, "change_in_solids": {"RuSi(s)": 7.8, "Ru2Si3(s)": -0.99}}, {"dose": "SiH4", "gases_given_off_less_taken_up": {"H2(g)": 47, "SiH4(g)": -26, "SiCl2(g)": 3.2, "SiH2Cl2(g)": 2.9, "SiHCl3(g)": 1.4, "SiH3Cl(g)": 0.11, "HCl(g)": 0.0068}, "left_after_its_purge": {"Si*": 14}, "change_in_solids": {"RuSi(s)": -7.8, "Ru2Si3(s)": 4.8}}]}, "simulated_window_up_to_400_°C": {"rev-vdW-DF2": "none", "r²SCAN+rVV10": "none", "optB88-vdW": "none", "RPBE": "none", "agreement": "No functional has one.", "rev-vdW-DF2, if every adsorbate crowds every other": "none", "rev-vdW-DF2, if a metal atom can join or leave the film with one halogen, as at a kink": "none", "self-limited growth, without the window's other conditions": {"rev-vdW-DF2": "50 to 350 °C", "r²SCAN+rVV10": "50 to 400 °C", "optB88-vdW": "50 to 350 °C", "RPBE": "50 to 400 °C"}}}